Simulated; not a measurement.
{"formula": "KCdBr2Cl", "space_group": "P2_1/m", "property": "band gap", "method": {"name": "HSE06, without phonons or spin–orbit coupling, but for the values that name the coupling", "program": "dft"}, "notes": ["HSE06's band edges were sought on its k-mesh, at points where the ground state's bands lie at or near their edges, and where its own levels pointed to a narrower gap. So a place that symmetry doesn't fix is usually taken from those bands, and is only rough.", "Coordinates of k are in the reciprocal axes of the conventional cell."], "values": {"band_gap_eV": 4.25, "gap_type": "indirect", "valence_top_at": "near k = (0.52, 0.19, −0.48)", "conduction_bottom_at": "Γ", "least_direct_gap_eV": 4.37, "least_direct_gap_at": "Γ", "band_gap_with_spin_orbit_eV": 4.23}, "structure": {"cell": {"a": 8.568, "b": 4.187, "c": 8.387, "beta": 99.31}, "sites": [["K", "2e", 0.1962, 0.25, 0.36], ["Cd", "2e", 0.3457, 0.25, 0.8311], ["Br", "2e", 0.5986, 0.25, 0.3706], ["Br", "2e", 0.6743, 0.25, 0.9388], ["Cl", "2e", 0.0584, 0.25, 0.7137]], "relaxed_in": "r²SCAN+rVV10", "starting_structure": "a calculated one from the Alexandria database"}, "ground_state": {"method": "r²SCAN+rVV10", "program": "dft", "energy_above_hull_meV_per_atom": 40, "band_gap_eV": 3.58, "magnetic_order": "none"}, "notes_on_the_results": {"notes": ["The gap with spin–orbit coupling is HSE06's, less the 0.02 eV that the coupling takes from the gap in r²SCAN on this structure."], "on_the_method": {"known_error": "In our tests on ten ionic halides to which it gave 4 to 6 eV, HSE06 was 1.1 to 2.6 eV narrower than the measured band gap."}}, "run_times": {"this_property": ["HSE06 single point with band energies (10 atoms, 30 k-points, bands at 7 k-points): 20 s on 16 vCPUs (Intel Xeon).", "r²SCAN single point, 2 runs (10 atoms): 18 s (36 k-points) and 40 s (140 k-points) on 4 vCPUs (Intel Xeon).", "r²SCAN single point with band energies (10 atoms, 36 k-points, bands at 93 k-points): 14 s on 16 vCPUs (Intel Xeon).", "r²SCAN single point with band energies, 2 runs (10 atoms, 36 k-points): 10 s (bands at 20 k-points) and 21 s (bands at 15 k-points) on 4 vCPUs (Intel Xeon).", "r²SCAN+SOC single point with band energies (10 atoms, 36 k-points, with a search for the band edges over many further k-points): 22 s on 16 vCPUs (Intel Xeon).", "Together these used 21 vCPU-minutes.", "Of these, the runs added for a study of the band edges with spin–orbit coupling (methods run: r²SCAN, r²SCAN+SOC) used 16 vCPU-minutes.", "A calculation may also rest on runs that weren't added for it."]}}